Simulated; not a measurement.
{"material": "A free film of anatase (I4₁/amd) TiO2 with (101) faces, 6 layers of cations thick, in a 2×1 cell, at its crystal's own lattice, bare, doped with 1 × (2 Al for Ti and 1 O vacancy) in the cell", "series": ["A free film of TiO2, 6 layers of cations thick, with 4 in each, at its crystal's own lattice, doped with 1 × (2 Al for Ti and 1 O vacancy) in the cell. What changes is the phase and its face.", "A free film of anatase (I4₁/amd) TiO2 with (101) faces, 6 layers of cations thick, in a 2×1 cell, at its crystal's own lattice, bare, doped with 1 × (a dopant's neutral group) in the cell. What changes is the dopant."], "method": "Plane-wave PAW DFT in VASP 6.6.1, with static nuclei and a 600 eV cutoff, on a neutral periodic film of Ti22Al2O47 with 14 Å of vacuum and a dipole correction. It was cut from the crystal's r²SCAN+rVV10 structure (indexed on a cell of 3.775, 3.775 and 9.530 Å at 90.0°, 90.0° and 90.0°), with a face of 7.549 × 5.462 Å at 69.8°. Energies are on a 1×3 k-mesh that is shifted off Γ. Levels are on a 2×2 one with Γ, which can miss a band's edge, and so are HSE06's energies, as differences from r²SCAN+rVV10's. One-shot HSE06 is HSE06's energy and levels on r²SCAN+rVV10's orbitals, without self-consistency. There is no vibrational energy, substrate or electrode. The cell has 24 cation sites, 4 in each layer, so the dopants aren't dilute. At each depth the learned potential PET-MAD, with an electrostatic term of ours, searched their sites and surroundings, from the undoped film's r²SCAN+rVV10 structure. The dopants stay in the named layers of cations, or for an anion beside them, and anything that only balances their charge may lie about a layer further. The middle is only 2 layers under a face's, so it isn't the bulk. It is both central layers, which dopants may share, so the sign of the vacuum's step there can depend on which the search took. r²SCAN+rVV10 relaxed the lowest few, with every atom free and steps from PET-MAD, and the other functionals' values are single points on the lowest that keeps the phase, or failing that the lowest. For the solution energy the undoped film takes up 2 cations of corundum and gives off 2 cations of rutile TiO2. By our own mark, a doped film keeps its phase if the bonds of the half of its cations that lie furthest from the dopants are, as vectors, within 0.16 Å of the undoped film's on average.", "known_errors": ["r²SCAN+rVV10's segregation energies, against 4 estimated from annealed surfaces (Y in ZrO2 and Al2O3, Ca in MgO and Mg in Al2O3): 143% off on average (our mark is 50%), and 3 are too large in size; 4 of 4 have the right sign. This missed our marks. Their trends across dopants, and the solution energies, are unchecked.", "The crystals' ionisation energies in HSE06, one-shot or self-consistent, against 9 from photoemission on oxides and GaN: 7% off on average (our mark is 10%), and 3 are too large in size; the changes between them are 71% off (mark 50%), and 24 of 27 go the right way. This missed our marks.", "A search with twice the effort, from another seed, found a lower form, by over 0.05 eV a cell, in 3 of 35 of the dopants' depths that keep their phase. The largest gain was 1.05 eV a cell, or 70% of their mean solution energy.", "In PBEsol, Quantum ESPRESSO's energies for each area differ from VASP's by 1.1% on average, in 82 of our bare films.", "On average over the 83 of our bare TiO2 films that had both, one-shot HSE06 differs from self-consistent HSE06 by 1.2% in the energy for each area, -0.04 eV (-0.4%) in the ionisation energy and +0.40 eV (+10.1%) in the gap.", "All these functionals put the anatase, brookite and α-PbO₂-type crystals under rutile, but calorimetry has the first two 27 and 7 meV per cation over it (Ranade et al., 2002), so comparisons of TiO2's phases are biased against rutile.", "A dopant's own empty level may be further off. One-shot gaps are wider than self-consistent ones by 10% in TiO2, 32% in CeO2, and within 5% of them in our other compounds that had both.", "A doped film often has several nearly tied forms, and which is lowest can change the vacuum's step by 1 eV, or as much as its whole size."], "thickness_at_the_crystal's_density_nm": 2.11, "segregation_energy_eV_per_Al": {"about": "The film's energy with the dopants there, over that with them in its middle.", "in the top layer": {"r²SCAN+rVV10": -0.149, "r²SCAN": -0.088, "PBEsol": -0.083, "LDA": -0.153, "one-shot HSE06": -0.046, "methods_agree_on_the_sign": "yes"}, "in the second layer": {"r²SCAN+rVV10": -0.064, "r²SCAN": -0.06, "PBEsol": -0.058, "LDA": -0.069, "one-shot HSE06": -0.059, "methods_agree_on_the_sign": "yes"}}, "about_the_edges": "Against the vacuum beside each face. The film's own edges are its last filled and first empty levels, wherever in the film they lie.", "the_undoped_film's_own_edges_eV": {"r²SCAN+rVV10": {"top": {"ionisation_energy": 7.69, "electron_affinity": 5.09}, "bottom": {"ionisation_energy": 7.7, "electron_affinity": 5.1}, "gap": 2.6}, "one-shot HSE06": {"top": {"ionisation_energy": 8.38, "electron_affinity": 4.27}, "bottom": {"ionisation_energy": 8.39, "electron_affinity": 4.28}, "gap": 4.11}}, "about_the_sites": "Coordinations are Hoppe's effective ones, with their weighted bond lengths, and charges are Bader's. A vacancy's place is the undoped film's O site that is left over when the others are paired with the doped film's anions. Those often move so that two or more sites share the vacancy, and another of them, a few Å away, could then as well have been given.", "with_the_dopants": {"in the top layer": {"search": "PET-MAD relaxed 802 starts, of which 0 left the phase, and r²SCAN+rVV10 relaxed 1. Of PET-MAD's starts, 6 came from the forms that like dopants or hosts take.", "r²SCAN+rVV10_change_in_the_bonds_far_from_them_A": 0.01, "that_change_in_each_layer_from_the_top_A": [0.4, 0.08, 0.03, 0.01, 0.01, 0.0], "solution_energy_eV_per_Al": {"r²SCAN+rVV10": 0.763, "r²SCAN": 0.756, "PBEsol": 0.801, "LDA": 0.839, "one-shot HSE06": 0.779, "methods_agree_on_the_sign": "yes"}, "change_from_the_undoped_film_in_the_top's_vacuum_over_the_bottom's_eV": {"r²SCAN+rVV10": -0.5, "r²SCAN": -0.51, "PBEsol": -0.48, "LDA": -0.49}, "the_film's_own_edges_eV": {"r²SCAN+rVV10": {"top": {"ionisation_energy": 7.2, "electron_affinity": 4.57}, "bottom": {"ionisation_energy": 7.71, "electron_affinity": 5.08}, "gap": 2.63}, "one-shot HSE06": {"top": {"ionisation_energy": 7.89, "electron_affinity": 3.76}, "bottom": {"ionisation_energy": 8.4, "electron_affinity": 4.27}, "gap": 4.14}}, "r²SCAN+rVV10_sites": [{"what": "Al", "depth_under_the_top_layer_A": 0.41, "coordination": 4.9, "bond_A": 1.853, "bader_charge_e": 2.5}, {"what": "Al", "depth_under_the_top_layer_A": -0.07, "distances_to_those_before_A": [2.71], "coordination": 3.9, "bond_A": 1.804, "bader_charge_e": 2.48}, {"what": "O vacancy", "depth_under_the_top_layer_A": -1.3, "distances_to_those_before_A": [2.2, 2.25]}]}, "in the second layer": {"search": "PET-MAD relaxed 802 starts, of which 0 left the phase, and r²SCAN+rVV10 relaxed 3. Of PET-MAD's starts, 6 came from the forms that like dopants or hosts take. The others ended +0.24 and +0.29 eV from this one.", "r²SCAN+rVV10_change_in_the_bonds_far_from_them_A": 0.02, "that_change_in_each_layer_from_the_top_A": [0.09, 0.53, 0.08, 0.03, 0.01, 0.01], "solution_energy_eV_per_Al": {"r²SCAN+rVV10": 0.847, "r²SCAN": 0.783, "PBEsol": 0.826, "LDA": 0.922, "one-shot HSE06": 0.765, "methods_agree_on_the_sign": "yes"}, "change_from_the_undoped_film_in_the_top's_vacuum_over_the_bottom's_eV": {"r²SCAN+rVV10": 0.13, "r²SCAN": 0.13, "PBEsol": 0.11, "LDA": 0.11}, "the_film's_own_edges_eV": {"r²SCAN+rVV10": {"top": {"ionisation_energy": 7.79, "electron_affinity": 5.12}, "bottom": {"ionisation_energy": 7.66, "electron_affinity": 5.0}, "gap": 2.66}, "one-shot HSE06": {"top": {"ionisation_energy": 8.5, "electron_affinity": 4.31}, "bottom": {"ionisation_energy": 8.38, "electron_affinity": 4.18}, "gap": 4.2}}, "r²SCAN+rVV10_sites": [{"what": "Al", "depth_under_the_top_layer_A": 2.99, "coordination": 4.9, "bond_A": 1.822, "bader_charge_e": 2.5}, {"what": "Al", "depth_under_the_top_layer_A": 2.98, "distances_to_those_before_A": [3.37], "coordination": 4.9, "bond_A": 1.814, "bader_charge_e": 2.5}, {"what": "O vacancy", "depth_under_the_top_layer_A": 3.12, "distances_to_those_before_A": [2.24, 2.11]}]}, "in the middle": {"search": "PET-MAD relaxed 802 starts, of which 2 left the phase, and r²SCAN+rVV10 relaxed 5. Of PET-MAD's starts, 6 came from the forms that like dopants or hosts take. The others ended +0.00, +0.04, +0.09 and +0.13 eV from this one.", "r²SCAN+rVV10_change_in_the_bonds_far_from_them_A": 0.02, "that_change_in_each_layer_from_the_top_A": [0.02, 0.07, 0.52, 0.08, 0.03, 0.01], "solution_energy_eV_per_Al": {"r²SCAN+rVV10": 0.912, "r²SCAN": 0.844, "PBEsol": 0.884, "LDA": 0.991, "one-shot HSE06": 0.824, "methods_agree_on_the_sign": "yes"}, "change_from_the_undoped_film_in_the_top's_vacuum_over_the_bottom's_eV": {"r²SCAN+rVV10": 0.17, "r²SCAN": 0.17, "PBEsol": 0.15, "LDA": 0.15}, "the_film's_own_edges_eV": {"r²SCAN+rVV10": {"top": {"ionisation_energy": 7.79, "electron_affinity": 5.07}, "bottom": {"ionisation_energy": 7.63, "electron_affinity": 4.91}, "gap": 2.72}, "one-shot HSE06": {"top": {"ionisation_energy": 8.5, "electron_affinity": 4.25}, "bottom": {"ionisation_energy": 8.34, "electron_affinity": 4.09}, "gap": 4.25}}, "r²SCAN+rVV10_sites": [{"what": "Al", "depth_under_the_top_layer_A": 6.47, "coordination": 4.9, "bond_A": 1.817, "bader_charge_e": 2.5}, {"what": "Al", "depth_under_the_top_layer_A": 6.47, "distances_to_those_before_A": [3.37], "coordination": 4.9, "bond_A": 1.827, "bader_charge_e": 2.5}, {"what": "O vacancy", "depth_under_the_top_layer_A": 6.64, "distances_to_those_before_A": [2.11, 2.22]}]}}, "r²SCAN+rVV10_structure_with_the_dopants_in_the_top_layer": {"cell_A": [[7.549, 0.0, 0.0], [1.887, 5.125, 0.0], [0.0, 0.0, 33.8]], "fractional_positions": {"O": "0.6788 0.2703 0.7930; 0.5176 0.8718 0.7697; 0.0429 0.8719 0.7680; 0.8587 0.5804 0.7552; 0.3524 0.5710 0.7465; 0.1955 0.2024 0.7283; 0.7131 0.1539 0.7222; 0.6118 0.5993 0.6907; 0.0814 0.6147 0.6895; 0.4536 0.1799 0.6650; 0.9545 0.1806 0.6631; 0.2776 0.8879 0.6505; 0.7744 0.8960 0.6448; 0.1386 0.4586 0.6211; 0.6285 0.4645 0.6203; 0.5206 0.8888 0.5869; 0.0337 0.8863 0.5865; 0.8840 0.4590 0.5609; 0.3842 0.4591 0.5597; 0.7070 0.1688 0.5441; 0.2055 0.1720 0.5430; 0.0615 0.7413 0.5171; 0.5654 0.7416 0.5170; 0.9560 0.1675 0.4832; 0.4581 0.1669 0.4831; 0.3143 0.7384 0.4568; 0.8140 0.7389 0.4564; 0.1365 0.4491 0.4401; 0.6365 0.4496 0.4398; 0.9936 0.0226 0.4133; 0.4926 0.0227 0.4133; 0.3860 0.4502 0.3798; 0.8864 0.4501 0.3798; 0.7425 0.0244 0.3529; 0.2426 0.0244 0.3528; 0.5655 0.7329 0.3366; 0.0654 0.7329 0.3366; 0.9203 0.3126 0.3092; 0.4206 0.3126 0.3092; 0.3108 0.7511 0.2771; 0.8106 0.7513 0.2771; 0.1691 0.3174 0.2485; 0.6691 0.3175 0.2484; 0.9899 0.0340 0.2263; 0.4899 0.0340 0.2263; 0.8428 0.6223 0.2070; 0.3427 0.6225 0.2070", "Ti": "0.7599 0.9640 0.7661; 0.6257 0.5066 0.7514; 0.1844 0.2570 0.6686; 0.6846 0.2598 0.6657; 0.5461 0.8170 0.6450; 0.0437 0.8198 0.6431; 0.1163 0.5310 0.5642; 0.6147 0.5356 0.5635; 0.4748 0.0961 0.5403; 0.9746 0.0963 0.5397; 0.0458 0.8108 0.4602; 0.5458 0.8129 0.4598; 0.4056 0.3739 0.4368; 0.9053 0.3734 0.4366; 0.9745 0.0963 0.3555; 0.4744 0.0970 0.3554; 0.3353 0.6538 0.3342; 0.8353 0.6535 0.3342; 0.9004 0.3922 0.2489; 0.4004 0.3923 0.2488; 0.2649 0.9343 0.2326; 0.7649 0.9342 0.2326", "Al": "0.2704 0.9128 0.7558; 0.1077 0.5495 0.7415"}}, "run_times": ["a crystal's r²SCAN+rVV10 relaxation in VASP, with steps from PET-MAD, 3 runs (6 to 10 atoms): 218 to 385 s each on 8 vCPUs (AMD EPYC, Intel Xeon).", "a search of the faces with the learned potential PET-MAD, 4 runs (36 to 72 atoms): 168 to 471 s each on 16 vCPUs (AMD EPYC, Intel Xeon).", "a film's r²SCAN+rVV10 relaxation in VASP, with steps from PET-MAD (36 atoms): 1,035 s on 16 vCPUs (AMD EPYC).", "a film's r²SCAN+rVV10 relaxation in VASP, with steps from PET-MAD, 10 runs (71 to 72 atoms): 1,272 to 1,835 s each on 32 vCPUs (AMD EPYC, Intel Xeon).", "a search of the dopants' sites with the learned potential PET-MAD, 12 runs (71 atoms): 223 to 608 s each on 32 vCPUs (AMD EPYC, Intel Xeon).", "a search of the dopants' sites with the learned potential PET-MAD, 6 runs (71 atoms): 36 to 102 s each on 8 vCPUs (AMD EPYC, Intel Xeon).", "a film's single points in VASP, in r²SCAN+rVV10, r²SCAN, PBEsol and the LDA, with Bader's charges by critic2, 4 runs (71 to 72 atoms): 1,321 to 3,917 s each on 32 vCPUs (AMD EPYC, Intel Xeon).", "a film's one-shot HSE06 single point in VASP, after one in r²SCAN+rVV10, 3 runs (71 atoms): 1,951 to 2,670 s each on 16 vCPUs (AMD EPYC).", "a film's one-shot HSE06 single point in VASP, after one in r²SCAN+rVV10 (72 atoms): 1,336 s on 32 vCPUs (AMD EPYC).", "a crystal's single points in VASP, in r²SCAN+rVV10, r²SCAN, PBEsol and the LDA, with Bader's charges by critic2, 3 runs (6 to 12 atoms): 170 to 283 s each on 8 vCPUs (AMD EPYC).", "a crystal's one-shot HSE06 single point in VASP, after one in r²SCAN+rVV10, 3 runs (6 to 12 atoms): 153 to 351 s each on 8 vCPUs (AMD EPYC, Intel Xeon)."]}